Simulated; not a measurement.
{"formula": "La2MgPtO6", "space_group": "P2_1/c", "property": "doping limits", "method": {"name": "r²SCAN supercells of the charged native defects, at one k-point, corrected for their size, and set against HSE06's band edges", "program": "VASP 6.6.1, with our DFT code for the band edges and the permittivity, and pydefect 0.10.1 for the correction", "known_error": "Where two crystals' limits differed by 0.75 eV or more, the one with the lower value had reached the higher measured carrier density in 26 of 26 p-type pairs, mostly against three oxides, and 36 of 47 n-type ones, and in wide gaps the limits can be too hopeful by 0.7 eV or more."}, "notes": ["The limits are from vacancies of La, Mg, Pt and O; interstitial La, Mg, Pt and O; the antisites O on La, O on Mg, O on Pt, La on O, La on Mg, Mg on O, Pt on O, Pt on La, Pt on Mg, La on Pt, Mg on La and Mg on Pt. Net charges are in brackets, with any spin. With its electrons paired, each is taken at its usual charges, or, if it has none, at growing charges of both signs, up to one that is too great for it, and beyond 4 only as far as its ions' full charges lead. Unpaired electrons are tried where one of those states has a level for them. A listed state needn't be the defect's stable one anywhere in the gap, and at a high charge may include carriers that the host traps beside it. The supercell has 80 atoms, and its images lie 11.2 Å apart. There, at one mean-value k-point, away from Γ, VASP relaxed 157 defect structures with PBEsol, and then, with r²SCAN, each defect's best at each charge that it held. A relaxation stops, often at its first step in the second functional, once it is predicted to gain under 4 meV more in the first or 8 meV in the second, and that gain is counted. One that runs out of steps may have up to 50 meV left. The size correction (after Kumagai and Oba) uses a static permittivity of 18.6 to 19.2 by axis.", "A limit is the Fermi level at which the first of these native defects costs nothing, and says nothing of whether a dopant dissolves or is shallow.", "The remaining notes are on the crystal's structure and ground state.", "In our tests on compounds of Rh, Ir, Pd, Pt or Au with oxygen or a halogen, the gap in r²SCAN was typically 30 to 50% narrower than HSE06's, which may itself be too wide."], "caution": "Some of these results are doubtful; see the notes after them.", "values": {"host_band_gap_eV": 3.9, "p_type_limit_above_valence_band_eV": 0.23, "n_type_limit_below_conduction_band_eV": 1.84, "growth_for_these_limits": "the best for each doping", "are_only_lower_bounds": true}, "structure": {"cell": {"a": 5.589, "b": 5.642, "c": 9.692, "beta": 125.23}, "sites": [["La", "4e", 0.2589, 0.0414, 0.7498], ["Mg", "2a", 0, 0, 0], ["Pt", "2d", 0.5, 0, 0.5], ["O", "4e", 0.1695, 0.0187, 0.2519], ["O", "4e", 0.2567, 0.7087, 0.0443], ["O", "4e", 0.3372, 0.2129, 0.0446]], "relaxed_in": "r²SCAN", "starting_structure": "a calculated one from the Open Quantum Materials Database"}, "ground_state": {"method": "r²SCAN", "program": "our DFT code", "energy_above_hull_meV_per_atom": 0, "magnetic_order": "none"}, "notes_on_the_results": {"notes": ["Aligned by the mean electrostatic potential, HSE06's valence-band top lies 0.86 eV below r²SCAN's, and its conduction-band bottom 0.48 eV above r²SCAN's, whose gap is 2.56 eV with the supercell's settings. These values leave out spin–orbit coupling, which narrows the ground state's gap by 0.09 eV. In compounds of Pt, HSE06's gap may err either way, and the limits with it, which we haven't checked. The chemical potentials are bounded by the crystal's competing phases, calculated in our DFT code with r²SCAN at 0 K, and by O₂ at 1000 K and 1 bar, with free energies from CODATA and the NIST-JANAF tables. Any lower form of its own formula is ignored.", "p-type limit: 0.23 eV, counted from the valence-band top into the gap. With the Fermi level there, Pt on Mg (2+) costs nothing. By HSE06's edges that is too near the edge to tell whether p-type doping is hindered. This is in the growth that favours p-type doping most, with chemical potentials, counted from the elements at 0 K, of −7.56 eV for La, −4.85 eV for Mg, −0.97 eV for Pt and −1.10 eV for O, in equilibrium with O₂ gas at 1000 K and 1 bar, solid MgO from the Materials Project and solid La₂O₃ from the Materials Project.", "In that growth, with the Fermi level at the valence-band top, the formation energies, in the order in which the donors would pin it, are −0.46 eV for Pt on Mg (2+), 0.62 eV for the O vacancy (2+), 3.57 eV for Pt on O (4+), 4.71 eV for La on O (5+, spin 1), 1.08 eV for the O vacancy (+, spin 1/2), 2.40 eV for interstitial Mg (2+), 4.91 eV for La on O (4+, spin 1/2), 4.15 eV for Pt on O (3+, spin 1/2), 4.17 eV for Mg on O (3+, spin 1/2), 1.43 eV for Pt on Mg (+, spin 1/2), 1.56 eV for La on Mg (+), 3.50 eV for interstitial Pt (2+), 5.29 eV for interstitial La (3+), 5.42 eV for La on O (3+), 4.33 eV for Pt on O (2+), 4.68 eV for Mg on O (2+), 2.95 eV for Pt on La (+), 6.52 eV for O on Mg (2+), 7.57 eV for interstitial La (2+, spin 1/2), 8.16 eV for La on O (2+, spin 1/2), 4.88 eV for interstitial Mg (+, spin 1/2), 5.58 eV for Pt on O (+, spin 1/2) and 9.77 eV for La on O (+). Pt on Mg (2+) has 6 O at 2.04 Å, where Mg had 6 O at 2.06 Å.", "n-type limit: 1.84 eV, counted from the conduction-band bottom into the gap. With the Fermi level there, the Mg vacancy (2−) and Mg on Pt (2−) cost nothing. This is in the growth that favours n-type doping most, with chemical potentials, counted from the elements at 0 K, of −7.90 eV for La, −4.99 eV for Mg, 0.00 eV for Pt and −1.12 eV for O, in equilibrium with elemental Pt and solid La₂Pt₂O₅ (structure by analogy).", "In that growth, with the Fermi level at the conduction-band bottom, the formation energies, in the order in which the acceptors would pin it, are −3.69 eV for the Mg vacancy (2−), −3.69 eV for Mg on Pt (2−), −4.80 eV for the La vacancy (3−), −5.36 eV for the Pt vacancy (4−), −0.78 eV for Mg on La (−), −2.16 eV for O on La (3−), −2.85 eV for O on Mg (4−), −2.75 eV for O on La (4−, spin 1/2), −3.85 eV for O on Pt (6−), −2.53 eV for O on Pt (4−), −3.15 eV for O on La (5−), −2.91 eV for O on Pt (5−, spin 1/2), −1.15 eV for the La vacancy (2−, spin 1/2), −1.53 eV for O on Mg (3−, spin 1/2), −0.78 eV for O on Mg (2−), −0.52 eV for interstitial O (2−), −0.26 eV for O on Pt (3−, spin 1/2), 0.09 eV for O on La (2−, spin 1/2), 0.42 eV for Pt on La (2−, spin 1/2), 1.31 eV for Pt on O (5−, spin 1/2), 0.49 eV for Pt on La (−), 2.08 eV for Pt on O (4−), 2.63 eV for O on Pt (2−), 1.36 eV for interstitial O (−, spin 1/2), 1.64 eV for La on Pt (−), 3.46 eV for Pt on O (2−), 7.36 eV for La on O (4−, spin 1/2), 8.42 eV for La on O (3−), 6.08 eV for Mg on O (2−), 3.16 eV for O on La (−), 4.39 eV for Pt on O (−, spin 1/2), 7.67 eV for Mg on O (−, spin 1/2) and 8.28 eV for La on O (−). Where a defect costs more at a greater charge, by these energies it never takes that charge with the Fermi level in the gap. For a lower form of O on Pt (2−), a lower form of La on O (3−) and Mg on O (4−) there is only a rough estimate from PBEsol, by which each would pin the Fermi level later. Around the Mg vacancy (2−), its 6 nearest O (at first 2.06 Å away) move about 0.1 Å outwards.", "Interstitial Pt (4+), interstitial Pt (3+), O on La (+), O on Mg (4+), O on Mg (+), O on Mg (3+), O on Pt (2+), O on Pt (+), La on O (6+), Mg on O (4+), Pt on O (6+), Pt on O (5+), Pt on La (2+) and O on Mg (−) are left out, since each doesn't hold that charge here, and takes electrons from the valence band or from distant atoms. La on O (2−) and Pt on O (3−) are left out, since each doesn't hold that charge here, and gives electrons to the conduction band or to distant atoms. Interstitial Pt (+) is left out, since it gave no energy, so a limit may in truth lie deeper in the gap. Whether a defect holds a charge was tested only in PBEsol or r²SCAN, so a state that is left out might be held with the Fermi level between r²SCAN's band edge and HSE06's. The p-type limit lies beyond r²SCAN's own band edge, so such a state could pin the Fermi level sooner. One of the runs for each of O on La (5−), O on Pt (6−), La on O (−) and Mg on O (4−) gave no usable energy, so a cheaper form may have been missed. A hole or an electron in a wide orbital that is made of a band's own states is taken to move with that band's edge from r²SCAN to HSE06. The formation energies above include that change, which is 0.86 eV for the La vacancy (2−, spin 1/2) and 0.48 eV for Pt on La (2−, spin 1/2).", "A self-trapped hole in the perfect crystal, which isn't counted here, costs nothing with the Fermi level 0.34 eV above the valence-band top, so by this method it pins the Fermi level there first."]}, "run_times": {"this_property": ["Our DFT code, r²SCAN single point (20 atoms, 36 k-points): 13 s on 4 vCPUs (AMD EPYC).", "Our DFT code, HSE06 single point with band energies (20 atoms, 32 k-points, bands at 1 k-point): 1.9 min on 16 vCPUs (AMD EPYC).", "Our DFT code, r²SCAN single point with band energies (20 atoms, 72 k-points, bands at 4 k-points): 22 s on 4 vCPUs (AMD EPYC).", "Our DFT code, r²SCAN DFPT Γ-point phonons, permittivity and Born charges with their ground state (20 atoms, 75 k-points, further k-points of its own for the field's response): 63 s on 16 vCPUs (AMD EPYC).", "pydefect, finite-size charge corrections, 210 runs: 1 to 4 s each on 4 vCPUs, summing to 7.1 min.", "Its runs, timed or not, include those on the perfect crystal, and any on an element, but not those behind its hull of competing phases."]}}